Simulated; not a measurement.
{"subject": "A step of wet etching: the Si–H bond of Si(GeH₃)F₂–H, attacked in water by HO₂⁻, as an oxidant, with 3 further water molecules", "context": "The cluster is a free molecule that stands for one site of SiGe, with no lattice to hold it. The etchant is met in the SC-1 clean. Clusters and etchants are crossed systematically, so this needn't be a workable etch, and one step's rate isn't a film's etch rate.", "cluster_smiles": "F[Si:1](F)([GeH3])[H:2]", "etchant_smiles": "[O-:3][OH:4]", "numbered_atoms": "1 is the centre, 2 leaves it, and 3 or an atom like it attacks, and parts from 4. Protons on N, O, S and halogens are free to move, so the names are of the starting forms.", "total_charge": -1, "method": {"search": "A learned potential (OrbMol-v2), with a correction for the solvent that we fitted to DFT, searched at random for the complexes, intermediates and saddles, with protons passing directly or by way of the other molecules. It kept only paths on which the named etchant breaks the named bond, though a water may bind the centre too, and which leave the cluster's other bonds whole. So an attack by another of the molecules, on another bond or on a capping group may be faster. Most of that search ran on a quicker network that we taught to copy the potential, which then refined the lowest. All structures are closed shells, so no path by way of radicals, or of the solid's own electrons and holes, was searched.", "structures_and_vibrations": "B3LYP-D4 in PySCF, in a C-PCM continuum of water with SMD's radii (but at least 2 Å for metals), then converged the lowest candidates, followed each saddle downhill to both its ends by relaxations in short steps, and gave the vibrations, by differences of its forces. Its basis is def2-SVP on H to F, and def2-TZVP on heavier atoms without the main groups' f functions, with diffuse functions on N, chalcogens and halogens. Every structure, vibration and energy here is from DFT or beyond. ", "energies": "Final energies are single points by PySCF, in the def2-TZVPD basis with density fitting, in SMD's continuum of water at 25 °C, with SMD18's radii for Br and I and at least 2 Å for each metal. Elements past Kr have def2's scalar-relativistic core potentials, and there is no other relativity, no spin–orbit coupling and no counterpoise correction. The second continuum is C-PCM, with 1.2 times the van der Waals radii (1.32 Å for H, and at least 2.4 Å for metals) and no surface tensions. The values in a vacuum are on the same structures. There most ions with two or more negative charges don't bind their last electrons, which only the basis holds in. CCSD(T) is a composite estimate of its basis limit in a vacuum, with ωB97M-V's solvation energy added: Hartree–Fock in quadruple zeta, MP2's correlation extrapolated from triple and quadruple zeta (both by PySCF), and Psi4's DLPNO-CCSD(T) less its local MP2 in triple zeta, with its normal cut-offs, but for a tight one on pairs and looser ones on triples. The bases are jun-cc-pV(n+d)Z for H, B to F and Al to Cl, cc-pwCVnZ for the d block, and aug-cc-pwCVnZ less its highest diffuse shell for the heavier p block, with core potentials from Cu on. The d block's outer cores and the heavier p block's d shells are correlated, and other cores are frozen. On 14 small reactions of ours, the local approximation was 0.014 eV (0.6% of their mean size) from canonical CCSD(T) on average, and at most 0.04 eV (3%), and bound every complex a little too weakly. ωB97M-V was repeated in def2-QZVPPD, as a check of the basis. Psi4 repeated ωB97M-V as a second code, with PCMSolver's IEF-PCM on the same spheres, in the median of five tilings. It began from PySCF's orbitals in a small basis, and took from PySCF SMD's surface tensions and any core potentials' integrals.", "charges_and_bond_orders": "Charges, Wiberg's bond orders (both in intrinsic atomic orbitals) and frontier levels are ωB97M-V's in SMD. Atoms are numbered by their lines in that point's own structure, and angles are in degrees.", "free_energies": "A free energy adds to each method's energy the zero-point and thermal terms of a rigid rotor and harmonic oscillator, with Grimme's free-rotor entropy for soft modes, at 1 mol/L. Each state is the lowest arrangement that was found for it, with no symmetry number or entropy of conformers, so values are for one bond. Changes of conformer and of hydrogen bonds, the moves of protons away from an intermediate's centre or within the reactants' and products' complexes, and a metal's uptake of water are all taken to be fast.", "barriers_and_rates": "The barrier is the largest rise in free energy along the path, from the separate reactants, their complex, or any intermediate that is reached before that rise's top. B3LYP-D4, with estimated thermal terms, judges which minima off the path are so reached. But where such a minimum seemed deep enough to raise the barrier, and its way in lay within about 30 kJ/mol of that top, ωB97M-V at 25 °C settles it for all methods. Every method's barrier is along the path that is lowest by ωB97M-V, which needn't be its own lowest. Rates are Eyring's, with no tunnelling or recrossing. The continuum is that of pure water at 25 °C at every temperature, which is a rough stand-in for a hot or concentrated bath, and its own entropy is counted in the energy. Bringing molecules together costs a gas's entropy here, so a barrier from the separate reactants probably grows too fast with temperature, by roughly 15 kJ/mol in 100 K, and these rates give no reliable activation energy."}, "known_errors": "These calculations missed their check against measurements, in every method. On 31 measured rates of molecules in water, ωB97M-V's barriers are 13 kJ/mol (17%) off on average, which is over a hundredfold in rate. It orders 49 of 53 clearly different pairs of molecules' rates rightly, but its differences are about as far off as the measured ones are large. Against 19 etch rates of Si, Ge and their compounds, each taken as one site's barrier, it's 27 kJ/mol (30%) off, and orders only 16 of 21 clear pairs rightly, so it doesn't predict selectivities. Its 22 activation energies are 30 kJ/mol (51%) too low on average. No molecule tested an oxidation, fluoride's attack on Si, or any bond of Si or Ge but Si–O, and nothing tested HfO₂, ZrO₂, a low-k film or any III–V compound but AlN. For Si–Si and Si–H bonds, ωB97M-V's barriers are 4 kJ/mol (5%) off on average against five etch rates of silicon, in baths with no oxidant. In our oxidations by peroxides, ωB97M-V is on average 14 kJ/mol (about 12% of the barrier) above CCSD(T) at 100 highest saddles whose O–O is over 1.7 Å, by up to 49, but on average level with it at 292 shorter ones. So a barrier with a long O–O is probably too high, and its choice between two mechanisms with unlike O–O lengths is unreliable. The products' complex is the lowest oxidised form that was found, which may lie further steps beyond the last saddle. In our own tests, three new searches in place of the one, with an earlier and less thorough way of following them up, moved 102 barriers by 4 kJ/mol (6%) on average, 13 of them by over 10, and by at most 26. Converging and vibrating the structures again in a triple-zeta basis on every atom moved 21 smaller cases' barriers by 1.2 kJ/mol (1.4%) on average, and by at most 4. The forces leave out the grid's response. Adding it, on a finer grid, moved 34 structures' free energies by 0.3 kJ/mol on average (0.4% of a typical barrier), and by at most 3.", "separate_reactants": {"about": "The zero of every level is the cluster alone at 1 mol/L, and the etchant together with its waters at 1 mol/L, each in the continuum. The etchant's waters are arranged as in a further search, for forms with fewer hydrogen bonds, whose softer vibrations lower the free energy. ", "cluster": {"centre": "Si2", "centre's_charge": 1.38, "centre's_neighbours": [{"atoms": "Si2–H5", "group": "H, which leaves", "length_ang": 1.476, "bond_order": 0.88, "charge": -0.18}, {"atoms": "Si2–F1", "group": "F", "length_ang": 1.622, "bond_order": 0.63, "charge": -0.59, "hydrogen_bonds_accepted": 0, "angle_from_the_leaving_atom": 106}, {"atoms": "Si2–F3", "group": "F", "length_ang": 1.622, "bond_order": 0.63, "charge": -0.59, "hydrogen_bonds_accepted": 0, "angle_from_the_leaving_atom": 106}, {"atoms": "Si2–Ge4", "group": "GeH₃", "length_ang": 2.385, "bond_order": 0.95, "charge": 0.19, "angle_from_the_leaving_atom": 119}], "highest_filled_eV": -10.286, "lowest_empty_eV": 1.073}, "etchant_with_its_waters": {"molecules": "HO₂⁻ + 3 H₂O", "highest_filled_eV": -8.871, "imaginary_modes_counted_as_real_per_cm": ["54i"]}}, "mechanism": "oxidation in several steps", "lowest_path_found": [{"point": "the reactants' complex", "molecules": "GeSiH₄F₂ + HO₂⁻ + 3 H₂O", "free_energy_at_25_C_kJ_per_mol": {"ωB97M-V": 27.9, "PBE0-D3(BJ)": 32.1, "r²SCAN-D4": 27.6, "LC-ωPBE-D3(BJ)": 32.4, "ωB97M-V in C-PCM": 25.2}, "energy_without_thermal_terms_by_ωB97M-V_kJ_per_mol": -27.6, "centre": "Si2", "centre's_charge": 1.34, "centre's_neighbours": [{"atoms": "Si2–H5", "group": "H, which leaves", "length_ang": 1.471, "bond_order": 0.88, "charge": -0.18}, {"atoms": "Si2–F1", "group": "F", "length_ang": 1.624, "bond_order": 0.62, "charge": -0.58, "hydrogen_bonds_accepted": 0, "angle_from_the_leaving_atom": 110}, {"atoms": "Si2–F3", "group": "F", "length_ang": 1.643, "bond_order": 0.58, "charge": -0.61, "hydrogen_bonds_accepted": 0, "angle_from_the_leaving_atom": 102}, {"atoms": "Si2–Ge4", "group": "GeH₃", "length_ang": 2.383, "bond_order": 0.94, "charge": 0.19, "angle_from_the_leaving_atom": 123}], "imaginary_modes_counted_as_real_per_cm": ["4i"]}, {"point": "held point 1", "what": "No lower saddle was found for this part, in which Si2–O6 forms. In its place this is the structure relaxed with Si2–O6 held apart, from which DFT falls to the bonded side when it's let go.", "force_left_on_that_bond_eV_per_ang": 0.05, "free_energy_at_25_C_kJ_per_mol": {"ωB97M-V": 39.0, "PBE0-D3(BJ)": 43.3, "r²SCAN-D4": 38.6, "LC-ωPBE-D3(BJ)": 43.6, "ωB97M-V in C-PCM": 40.3}, "energy_without_thermal_terms_by_ωB97M-V_kJ_per_mol": -29.6, "centre": "Si2", "centre's_charge": 1.34, "centre's_neighbours": [{"atoms": "Si2–H5", "group": "H, which leaves", "length_ang": 1.469, "bond_order": 0.87, "charge": -0.19}, {"atoms": "Si2–F1", "group": "F", "length_ang": 1.629, "bond_order": 0.61, "charge": -0.59, "hydrogen_bonds_accepted": 0, "angle_from_the_leaving_atom": 109}, {"atoms": "Si2–F3", "group": "F", "length_ang": 1.648, "bond_order": 0.57, "charge": -0.61, "hydrogen_bonds_accepted": 0, "angle_from_the_leaving_atom": 101}, {"atoms": "Si2–Ge4", "group": "GeH₃", "length_ang": 2.381, "bond_order": 0.94, "charge": 0.18, "angle_from_the_leaving_atom": 127}, {"atoms": "Si2–O6", "group": "O(O)", "length_ang": 3.368, "bond_order": 0, "charge": -0.6, "hydrogen_bonds_accepted": 2, "angle_from_the_leaving_atom": 57}]}, {"point": "intermediate 1", "what": "an adduct", "molecules": "GeSiH₅O₂F₂⁻ + 3 H₂O", "free_energy_at_25_C_kJ_per_mol": {"ωB97M-V": -36.6, "PBE0-D3(BJ)": -32.8, "r²SCAN-D4": -40.5, "LC-ωPBE-D3(BJ)": -27.9, "ωB97M-V in C-PCM": -47.9}, "energy_without_thermal_terms_by_ωB97M-V_kJ_per_mol": -113.6, "centre": "Si2", "centre's_charge": 1.36, "centre's_neighbours": [{"atoms": "Si2–H5", "group": "H, which leaves", "length_ang": 1.483, "bond_order": 0.85, "charge": -0.23}, {"atoms": "Si2–F1", "group": "F", "length_ang": 1.671, "bond_order": 0.56, "charge": -0.6, "hydrogen_bonds_accepted": 1, "angle_from_the_leaving_atom": 112}, {"atoms": "Si2–F3", "group": "F", "length_ang": 1.732, "bond_order": 0.46, "charge": -0.66, "hydrogen_bonds_accepted": 0, "angle_from_the_leaving_atom": 92}, {"atoms": "Si2–Ge4", "group": "GeH₃", "length_ang": 2.414, "bond_order": 0.86, "charge": 0.12, "angle_from_the_leaving_atom": 130}, {"atoms": "Si2–O7", "group": "O(O)", "length_ang": 1.797, "bond_order": 0.53, "charge": -0.55, "hydrogen_bonds_accepted": 1, "angle_from_the_leaving_atom": 92}]}, {"point": "saddle 1", "what": "Between the two ends of its descents, H5–O6 forms, Si2–H5 breaks, O6–O7 breaks and H19 moves from O10 to O7.", "unstable_mode_per_cm": "680i", "that_mode_mostly_changes": ["H5–O6", "O6–O7"], "free_energy_at_25_C_kJ_per_mol": {"ωB97M-V": 39.3, "PBE0-D3(BJ)": 20.5, "r²SCAN-D4": -18.8, "LC-ωPBE-D3(BJ)": 63.0, "ωB97M-V in C-PCM": 33.0}, "energy_without_thermal_terms_by_ωB97M-V_kJ_per_mol": -30.8, "centre": "Si2", "centre's_charge": 1.47, "centre's_neighbours": [{"atoms": "Si2–H5", "group": "H, which leaves", "length_ang": 1.606, "bond_order": 0.49, "charge": -0.15}, {"atoms": "Si2–F1", "group": "F", "length_ang": 1.648, "bond_order": 0.57, "charge": -0.61, "hydrogen_bonds_accepted": 0, "angle_from_the_leaving_atom": 92}, {"atoms": "Si2–F3", "group": "F", "length_ang": 1.663, "bond_order": 0.54, "charge": -0.62, "hydrogen_bonds_accepted": 0, "angle_from_the_leaving_atom": 161}, {"atoms": "Si2–Ge4", "group": "GeH₃", "length_ang": 2.397, "bond_order": 0.87, "charge": 0.12, "angle_from_the_leaving_atom": 95}, {"atoms": "Si2–O6", "group": "O(O)", "length_ang": 1.676, "bond_order": 0.7, "charge": -0.58, "hydrogen_bonds_accepted": 1, "angle_from_the_leaving_atom": 62}], "other_changing_bonds": [{"atoms": "H5–O6", "length_ang": 1.681, "bond_order": 0.25}, {"atoms": "O6–O7", "length_ang": 1.751, "bond_order": 0.65}]}, {"point": "the products' complex", "molecules": "GeSiH₅O₂F₂⁻ + 3 H₂O", "free_energy_at_25_C_kJ_per_mol": {"ωB97M-V": -487.8, "PBE0-D3(BJ)": -475.8, "r²SCAN-D4": -482.7, "LC-ωPBE-D3(BJ)": -482.8, "ωB97M-V in C-PCM": -496.6}, "energy_without_thermal_terms_by_ωB97M-V_kJ_per_mol": -573.7, "centre": "Si2", "centre's_charge": 1.64, "centre's_neighbours": [{"atoms": "Si2–H5", "group": "H(O), which leaves", "length_ang": 2.249, "bond_order": 0, "charge": 0.41}, {"atoms": "Si2–F1", "group": "F", "length_ang": 1.752, "bond_order": 0.46, "charge": -0.67, "hydrogen_bonds_accepted": 0}, {"atoms": "Si2–F3", "group": "F", "length_ang": 1.732, "bond_order": 0.46, "charge": -0.63, "hydrogen_bonds_accepted": 1}, {"atoms": "Si2–Ge4", "group": "GeH₃", "length_ang": 2.396, "bond_order": 0.85, "charge": 0.1}, {"atoms": "Si2–O6", "group": "OH", "length_ang": 1.69, "bond_order": 0.68, "charge": -0.88, "hydrogen_bonds_accepted": 1}, {"atoms": "Si2–O8", "group": "OH", "length_ang": 1.687, "bond_order": 0.69, "charge": -0.88, "hydrogen_bonds_accepted": 1}]}], "barrier": {"at_25_C_kJ_per_mol": {"ωB97M-V": 79.2, "PBE0-D3(BJ)": 55.9, "r²SCAN-D4": 38.6, "LC-ωPBE-D3(BJ)": 98.4, "ωB97M-V in C-PCM": 85.9}, "range_over_the_methods_kJ_per_mol": 59.8, "that_range_as_percent_of_ωB97M-V's_barrier": 75, "by_ωB97M-V_it_runs": "from intermediate 3, a side well that is reached more easily than that top, to saddle 1", "its_parts_by_ωB97M-V_kJ_per_mol": {"energy_in_a_vacuum": 73.6, "the_continuum": 13.8, "zero_point_energy": -10.8, "thermal_enthalpy": 0.1, "minus_T_times_entropy": 2.5}, "the_same_rise_by_the_structures'_B3LYP-D4_kJ_per_mol": 56.9, "the_same_rise_in_repeats_kJ_per_mol": {"ωB97M-V/def2-QZVPPD": 78.4, "ωB97M-V by Psi4": 79.0}}, "rates": [{"celsius": 25, "barrier_by_ωB97M-V_kJ_per_mol": 79.2, "log10_of_the_rate_per_second_with_1_mol_per_L_of_etchant": {"ωB97M-V": -1.1, "PBE0-D3(BJ)": 3.0, "r²SCAN-D4": 6.0, "LC-ωPBE-D3(BJ)": -4.5, "ωB97M-V in C-PCM": -2.3}, "log10_of_the_dilute_rate_constant_from_the_separate_reactants_by_ωB97M-V_L_per_mol_s": 5.9}, {"celsius": 80, "barrier_by_ωB97M-V_kJ_per_mol": 79.7, "log10_of_the_rate_per_second_with_1_mol_per_L_of_etchant": {"ωB97M-V": 1.1, "PBE0-D3(BJ)": 4.5, "r²SCAN-D4": 5.5, "LC-ωPBE-D3(BJ)": -1.8, "ωB97M-V in C-PCM": 0.1}}], "another_path": {"mechanism": "oxidation in several steps", "points": ["the reactants' complex", {"point": "held point 2", "what": "No lower saddle was found for this part, in which Si2–O7 forms. In its place this is the structure relaxed with H5–O7 held apart, from which DFT falls to this part's other end when it's let go. But that descent doesn't close the held bond, and stops with those atoms still 2.34 Å apart.", "force_left_on_that_bond_eV_per_ang": 0.14, "free_energy_at_25_C_kJ_per_mol": {"ωB97M-V": 28.7, "PBE0-D3(BJ)": 31.6, "r²SCAN-D4": 28.4, "LC-ωPBE-D3(BJ)": 32.4, "ωB97M-V in C-PCM": 30.8}, "energy_without_thermal_terms_by_ωB97M-V_kJ_per_mol": -25.8, "centre": "Si2", "centre's_charge": 1.35, "centre's_neighbours": [{"atoms": "Si2–H5", "group": "H, which leaves", "length_ang": 1.477, "bond_order": 0.89, "charge": -0.18}, {"atoms": "Si2–F1", "group": "F", "length_ang": 1.625, "bond_order": 0.62, "charge": -0.58, "hydrogen_bonds_accepted": 0, "angle_from_the_leaving_atom": 108}, {"atoms": "Si2–F3", "group": "F", "length_ang": 1.633, "bond_order": 0.61, "charge": -0.6, "hydrogen_bonds_accepted": 0, "angle_from_the_leaving_atom": 104}, {"atoms": "Si2–Ge4", "group": "GeH₃", "length_ang": 2.384, "bond_order": 0.95, "charge": 0.19, "angle_from_the_leaving_atom": 121}], "other_changing_bonds": [{"atoms": "H5–O7", "length_ang": 2.965, "bond_order": 0}]}, {"point": "intermediate 2", "what": "an adduct", "molecules": "GeSiH₅O₂F₂⁻ + 3 H₂O", "free_energy_at_25_C_kJ_per_mol": {"ωB97M-V": 18.9, "PBE0-D3(BJ)": 23.0, "r²SCAN-D4": 16.3, "LC-ωPBE-D3(BJ)": 23.5, "ωB97M-V in C-PCM": 12.0}, "energy_without_thermal_terms_by_ωB97M-V_kJ_per_mol": -52.9, "centre": "Si2", "centre's_charge": 1.35, "centre's_neighbours": [{"atoms": "Si2–H5", "group": "H, which leaves", "length_ang": 1.474, "bond_order": 0.87, "charge": -0.21}, {"atoms": "Si2–F1", "group": "F", "length_ang": 1.698, "bond_order": 0.51, "charge": -0.65, "hydrogen_bonds_accepted": 0, "angle_from_the_leaving_atom": 94}, {"atoms": "Si2–F3", "group": "F", "length_ang": 1.65, "bond_order": 0.58, "charge": -0.6, "hydrogen_bonds_accepted": 0, "angle_from_the_leaving_atom": 117}, {"atoms": "Si2–Ge4", "group": "GeH₃", "length_ang": 2.391, "bond_order": 0.92, "charge": 0.14, "angle_from_the_leaving_atom": 125}, {"atoms": "Si2–O7", "group": "OH(O)", "length_ang": 1.991, "bond_order": 0.34, "charge": -0.42, "hydrogen_bonds_accepted": 0, "angle_from_the_leaving_atom": 84}]}, {"point": "saddle 2", "what": "Between the two ends of its descents, H14 moves from O7 to O10, H16 moves from O8 to O9, H17 moves from O9 to O6 and H19 moves from O10 to O8.", "unstable_mode_per_cm": "564i", "that_mode_mostly_changes": ["O7–H14", "O10–H14"], "free_energy_at_25_C_kJ_per_mol": {"ωB97M-V": 43.0, "PBE0-D3(BJ)": 32.5, "r²SCAN-D4": 18.6, "LC-ωPBE-D3(BJ)": 40.9, "ωB97M-V in C-PCM": 40.7}, "energy_without_thermal_terms_by_ωB97M-V_kJ_per_mol": -17.3, "centre": "Si2", "centre's_charge": 1.35, "centre's_neighbours": [{"atoms": "Si2–H5", "group": "H, which leaves", "length_ang": 1.478, "bond_order": 0.86, "charge": -0.22}, {"atoms": "Si2–F1", "group": "F", "length_ang": 1.653, "bond_order": 0.58, "charge": -0.61, "hydrogen_bonds_accepted": 0, "angle_from_the_leaving_atom": 114}, {"atoms": "Si2–F3", "group": "F", "length_ang": 1.722, "bond_order": 0.47, "charge": -0.66, "hydrogen_bonds_accepted": 0, "angle_from_the_leaving_atom": 92}, {"atoms": "Si2–Ge4", "group": "GeH₃", "length_ang": 2.408, "bond_order": 0.88, "charge": 0.12, "angle_from_the_leaving_atom": 128}, {"atoms": "Si2–O7", "group": "O(O)", "length_ang": 1.858, "bond_order": 0.46, "charge": -0.48, "hydrogen_bonds_accepted": 1, "angle_from_the_leaving_atom": 89}], "other_changing_bonds": [{"atoms": "O6–H17", "length_ang": 1.089, "bond_order": 0.56}, {"atoms": "O7–H14", "length_ang": 1.252, "bond_order": 0.38}, {"atoms": "O8–H16", "length_ang": 1.064, "bond_order": 0.6}, {"atoms": "O8–H19", "length_ang": 1.467, "bond_order": 0.23}, {"atoms": "O9–H16", "length_ang": 1.442, "bond_order": 0.26}, {"atoms": "O9–H17", "length_ang": 1.388, "bond_order": 0.3}, {"atoms": "O10–H14", "length_ang": 1.168, "bond_order": 0.46}, {"atoms": "O10–H19", "length_ang": 1.051, "bond_order": 0.61}]}, "intermediate 1", "saddle 1", "the products' complex"], "barrier_at_25_C_kJ_per_mol": {"ωB97M-V": 79.2, "PBE0-D3(BJ)": 55.9, "r²SCAN-D4": 28.4, "LC-ωPBE-D3(BJ)": 98.4, "ωB97M-V in C-PCM": 85.9}}, "other_minima": [{"point": "intermediate 3", "what": "an adduct", "molecules": "GeSiH₅OF₂⁻ + H₂O₂ + 2 H₂O", "free_energy_at_25_C_kJ_per_mol": {"ωB97M-V": -39.9, "PBE0-D3(BJ)": -35.4, "r²SCAN-D4": -39.0, "LC-ωPBE-D3(BJ)": -35.4, "ωB97M-V in C-PCM": -52.9}, "energy_without_thermal_terms_by_ωB97M-V_kJ_per_mol": -118.2, "centre": "Si2", "centre's_charge": 1.36, "centre's_neighbours": [{"atoms": "Si2–H5", "group": "H, which leaves", "length_ang": 1.485, "bond_order": 0.85, "charge": -0.23}, {"atoms": "Si2–F1", "group": "F", "length_ang": 1.818, "bond_order": 0.39, "charge": -0.64, "hydrogen_bonds_accepted": 1, "angle_from_the_leaving_atom": 87}, {"atoms": "Si2–F3", "group": "F", "length_ang": 1.73, "bond_order": 0.46, "charge": -0.67, "hydrogen_bonds_accepted": 0, "angle_from_the_leaving_atom": 91}, {"atoms": "Si2–Ge4", "group": "GeH₃", "length_ang": 2.4, "bond_order": 0.88, "charge": 0.1, "angle_from_the_leaving_atom": 124}, {"atoms": "Si2–O10", "group": "OH", "length_ang": 1.689, "bond_order": 0.69, "charge": -0.89, "hydrogen_bonds_accepted": 1, "angle_from_the_leaving_atom": 119}], "imaginary_modes_counted_as_real_per_cm": ["4i"]}], "ways_into_side_wells": [{"from": "the reactants' complex", "to": "an adduct", "point": "held point 3", "what": "No lower saddle was found for this part, in which Si2–O10 forms. In its place this is the structure relaxed with Si2–O10 held apart, from which DFT falls to the bonded side when it's let go.", "force_left_on_that_bond_eV_per_ang": 0.1, "free_energy_at_25_C_kJ_per_mol": {"ωB97M-V": 44.5, "PBE0-D3(BJ)": 45.4, "r²SCAN-D4": 41.5, "LC-ωPBE-D3(BJ)": 49.1, "ωB97M-V in C-PCM": 49.0}, "energy_without_thermal_terms_by_ωB97M-V_kJ_per_mol": -23.3, "centre": "Si2", "centre's_charge": 1.36, "centre's_neighbours": [{"atoms": "Si2–H5", "group": "H, which leaves", "length_ang": 1.474, "bond_order": 0.89, "charge": -0.17}, {"atoms": "Si2–F1", "group": "F", "length_ang": 1.626, "bond_order": 0.61, "charge": -0.57, "hydrogen_bonds_accepted": 1, "angle_from_the_leaving_atom": 107}, {"atoms": "Si2–F3", "group": "F", "length_ang": 1.624, "bond_order": 0.62, "charge": -0.59, "hydrogen_bonds_accepted": 0, "angle_from_the_leaving_atom": 106}, {"atoms": "Si2–Ge4", "group": "GeH₃", "length_ang": 2.388, "bond_order": 0.95, "charge": 0.2, "angle_from_the_leaving_atom": 120}, {"atoms": "Si2–O10", "group": "OH₂", "length_ang": 3.367, "bond_order": 0.03, "charge": -0.86, "hydrogen_bonds_accepted": 0, "angle_from_the_leaving_atom": 69}]}, {"from": "an adduct", "to": "intermediate 3", "point": "saddle 3", "what": "Between the two ends of its descents, H18 moves from O9 to O6 and H20 moves from O10 to O9.", "unstable_mode_per_cm": "868i", "that_mode_mostly_changes": ["O6–H18", "O9–H18"], "free_energy_at_25_C_kJ_per_mol": {"ωB97M-V": 23.7, "PBE0-D3(BJ)": 17.9, "r²SCAN-D4": 8.3, "LC-ωPBE-D3(BJ)": 22.8, "ωB97M-V in C-PCM": 16.0}, "energy_without_thermal_terms_by_ωB97M-V_kJ_per_mol": -41.9, "centre": "Si2", "centre's_charge": 1.34, "centre's_neighbours": [{"atoms": "Si2–H5", "group": "H, which leaves", "length_ang": 1.479, "bond_order": 0.86, "charge": -0.21}, {"atoms": "Si2–F1", "group": "F", "length_ang": 1.669, "bond_order": 0.56, "charge": -0.59, "hydrogen_bonds_accepted": 1, "angle_from_the_leaving_atom": 116}, {"atoms": "Si2–F3", "group": "F", "length_ang": 1.717, "bond_order": 0.48, "charge": -0.66, "hydrogen_bonds_accepted": 0, "angle_from_the_leaving_atom": 92}, {"atoms": "Si2–Ge4", "group": "GeH₃", "length_ang": 2.395, "bond_order": 0.91, "charge": 0.14, "angle_from_the_leaving_atom": 127}, {"atoms": "Si2–O10", "group": "OH₂", "length_ang": 1.882, "bond_order": 0.45, "charge": -0.77, "hydrogen_bonds_accepted": 0, "angle_from_the_leaving_atom": 86}], "other_changing_bonds": [{"atoms": "O6–H18", "length_ang": 1.236, "bond_order": 0.41}, {"atoms": "O9–H18", "length_ang": 1.191, "bond_order": 0.45}, {"atoms": "O9–H20", "length_ang": 1.36, "bond_order": 0.3}, {"atoms": "O10–H20", "length_ang": 1.102, "bond_order": 0.54}]}, {"from": "intermediate 1", "to": "an adduct", "point": "saddle 4", "what": "Between the two ends of its descents, Si2–O9 forms and Si2–O6 breaks.", "unstable_mode_per_cm": "72i", "that_mode_mostly_changes": ["Si2–O9"], "free_energy_at_25_C_kJ_per_mol": {"ωB97M-V": 38.9, "PBE0-D3(BJ)": 44.5, "r²SCAN-D4": 37.8, "LC-ωPBE-D3(BJ)": 44.4, "ωB97M-V in C-PCM": 36.0}, "energy_without_thermal_terms_by_ωB97M-V_kJ_per_mol": -32.4, "centre": "Si2", "centre's_charge": 1.33, "centre's_neighbours": [{"atoms": "Si2–H5", "group": "H, which leaves", "length_ang": 1.467, "bond_order": 0.88, "charge": -0.18}, {"atoms": "Si2–F1", "group": "F", "length_ang": 1.633, "bond_order": 0.61, "charge": -0.59, "hydrogen_bonds_accepted": 0, "angle_from_the_leaving_atom": 111}, {"atoms": "Si2–F3", "group": "F", "length_ang": 1.669, "bond_order": 0.54, "charge": -0.61, "hydrogen_bonds_accepted": 1, "angle_from_the_leaving_atom": 99}, {"atoms": "Si2–Ge4", "group": "GeH₃", "length_ang": 2.377, "bond_order": 0.94, "charge": 0.18, "angle_from_the_leaving_atom": 128}, {"atoms": "Si2–O9", "group": "OH₂", "length_ang": 2.347, "bond_order": 0.2, "charge": -0.76, "hydrogen_bonds_accepted": 0, "angle_from_the_leaving_atom": 80}]}], "net_reaction": {"about": "That bond's reaction with the neutral reagent, between separate molecules in the continuum with no explicit water, each at 1 mol/L but for water, which is pure. The path's own products may differ from these, as by taking up water. Against eight measured equilibria, ωB97M-V's net reactions are 28 kJ/mol (109%) too favourable for the four in which HF replaces a borate's OH, and 6 (47%) off on average for the rest.", "smiles": "F[SiH](F)[GeH3] + OO >> O + O[Si](F)(F)[GeH3]", "free_energy_at_25_C_kJ_per_mol": {"ωB97M-V": -452.6, "PBE0-D3(BJ)": -445.5, "r²SCAN-D4": -449.2, "LC-ωPBE-D3(BJ)": -452.8, "CCSD(T)": -463.6, "ωB97M-V in C-PCM": -450.2}, "energy_without_thermal_terms_by_ωB97M-V_kJ_per_mol": -470.2}, "other_saddles_or_held_points": {"about": "These are the structures' own B3LYP-D4 energies, with no thermal terms, above the reactants' complex. None is on the paths above.", "list": [{"between": ["intermediate 3", "intermediate 1"], "is_a_saddle": true, "energy_kJ_per_mol": -1.1, "changing_bonds_ang": ["Si–O 1.90", "Si–O 1.82", "O–H 1.46", "O–H 1.46", "O–H 1.05", "O–H 1.18", "O–H 1.05", "O–H 1.24"]}, {"between": ["intermediate 3", "an adduct"], "is_a_saddle": true, "energy_kJ_per_mol": 2.5, "changing_bonds_ang": ["Si–O 1.88", "O–H 1.46", "O–H 1.46", "O–H 1.05", "O–H 1.17", "O–H 1.05", "O–H 1.25"]}]}, "starts_in_the_search": 8562, "series": ["Si–H, with F or GeH₃ on the centre, in which what changes is the number of GeH₃ groups on the centre", "Si(GeH₃)–H, with H or F on the centre, in which what changes is the number of F groups on the centre", "Si(GeH₃)F₂–H with each etchant"], "structures_ang": {"the separate cluster": ["F -2.198 0.396 0.421", "Si -0.675 0.909 0.205", "F -0.264 1.556 1.635", "Ge 0.748 -0.937 -0.296", "H -0.744 2.029 -0.755", "H 2.191 -0.422 -0.421", "H 0.292 -1.558 -1.626", "H 0.650 -1.973 0.837"], "the reactants' complex": ["F -0.210 -0.658 1.987", "Si -1.648 -0.746 1.239", "F -2.593 -1.224 2.495", "Ge -2.483 1.390 0.592", "H -1.687 -1.918 0.351", "O 1.240 -0.315 -0.742", "O -0.192 -0.046 -0.794", "O 2.241 0.904 -2.854", "O 1.946 1.394 1.153", "O 1.498 -2.806 0.073", "H -1.390 2.454 0.793", "H -2.899 1.359 -0.889", "H -3.713 1.763 1.445", "H -0.489 -0.558 -1.565", "H 1.856 0.454 -2.040", "H 2.315 1.838 -2.608", "H 1.689 0.741 0.433", "H 1.381 1.146 1.899", "H 1.396 -1.858 -0.255", "H 1.744 -3.315 -0.712"], "held point 1": ["F -2.488 -1.497 -1.362", "Si -1.559 -0.545 -0.421", "F -2.670 -0.141 0.727", "Ge 0.050 -1.830 0.776", "H -1.352 0.745 -1.092", "O 0.743 1.688 0.609", "O 0.036 2.891 0.165", "O 0.084 -0.959 -2.297", "O -0.312 1.288 2.967", "O 1.871 0.901 -1.557", "H 1.471 -1.264 0.633", "H -0.321 -1.879 2.274", "H 0.036 -3.270 0.223", "H -0.722 2.530 -0.328", "H 0.495 -1.836 -2.343", "H 0.826 -0.327 -2.079", "H 0.100 1.402 2.049", "H -0.486 0.339 3.045", "H 1.452 1.207 -0.666", "H 2.745 0.557 -1.324"], "intermediate 1": ["F -1.213 1.113 -1.268", "Si -1.946 0.622 0.152", "F -3.457 0.473 -0.682", "Ge -2.069 -1.742 0.624", "H -2.448 1.776 0.937", "O 0.221 1.910 1.236", "O -0.389 0.594 1.049", "O 3.130 -0.101 -1.146", "O 1.448 2.073 -1.196", "O 1.741 -1.079 0.973", "H -2.199 -2.541 -0.697", "H -0.898 -2.379 1.408", "H -3.354 -2.060 1.431", "H 0.932 -0.504 0.994", "H 3.019 -0.680 -1.915", "H 2.071 1.306 -1.248", "H 0.752 2.017 0.401", "H 0.614 1.739 -1.569", "H 2.649 -0.555 -0.406", "H 1.395 -1.983 0.920"], "saddle 1": ["F 3.499 -0.434 0.097", "Si 1.861 -0.263 0.039", "F 1.743 -0.805 -1.528", "Ge 1.167 2.006 -0.302", "H 1.739 -0.219 1.640", "O 0.912 -1.417 0.800", "O 0.037 -2.526 -0.234", "O -2.523 0.895 0.110", "O -1.435 -0.583 2.238", "O -1.371 -0.778 -1.707", "H 2.366 2.966 -0.126", "H 0.566 2.266 -1.701", "H 0.110 2.411 0.748", "H -0.539 -2.872 0.469", "H -2.007 1.716 0.125", "H -2.092 0.342 -0.592", "H -0.602 -0.874 1.819", "H -1.869 -0.046 1.537", "H -0.856 -1.445 -1.173", "H -0.707 -0.339 -2.260"], "the products' complex": ["F 0.152 -0.230 2.671", "Si 0.094 -0.605 0.961", "F 0.037 -0.966 -0.732", "Ge 0.773 -2.841 1.491", "H 1.545 1.043 1.445", "O 1.237 0.597 0.642", "O -0.371 0.789 -2.822", "O -1.538 -0.183 0.899", "O 1.437 2.390 -1.430", "O -2.582 1.430 -1.147", "H -0.210 -3.519 2.480", "H 2.151 -2.865 2.202", "H 0.897 -3.800 0.281", "H -0.246 0.050 -2.193", "H -2.257 0.871 -0.407", "H -1.887 0.100 1.758", "H 1.035 3.213 -1.116", "H 1.364 1.765 -0.668", "H 0.263 1.460 -2.480", "H -1.896 1.301 -1.836"], "held point 2": ["F 0.268 -2.409 -1.282", "Si -0.729 -2.553 -0.007", "F -0.620 -4.150 0.314", "Ge 0.060 -1.395 1.922", "H -2.117 -2.388 -0.484", "O 0.253 1.232 -0.651", "O -0.859 0.286 -0.722", "O -0.070 2.497 1.646", "O -0.204 2.934 -2.591", "O 2.328 -0.216 -1.437", "H 0.335 -2.422 3.038", "H 1.355 -0.640 1.595", "H -1.018 -0.409 2.402", "H -1.543 0.708 -0.176", "H 0.077 2.000 0.783", "H -0.222 1.800 2.302", "H -0.769 3.621 -2.208", "H -0.040 2.284 -1.833", "H 1.545 0.335 -1.131", "H 1.971 -1.115 -1.480"], "intermediate 2": ["F -0.205 2.077 -3.249", "Si -0.504 1.135 -1.868", "F -1.065 -0.135 -2.760", "Ge 1.785 1.065 -1.179", "H -1.515 2.058 -1.321", "O -0.607 0.630 0.900", "O -1.040 -0.015 -0.334", "O -2.747 0.453 2.429", "O 0.847 -1.157 2.189", "O -0.012 -2.430 -0.066", "H 2.707 1.141 -2.421", "H 2.172 -0.210 -0.403", "H 2.148 2.280 -0.296", "H -0.647 -0.947 -0.307", "H -1.927 0.512 1.846", "H -2.650 -0.384 2.906", "H 0.336 -0.422 1.723", "H 1.777 -0.892 2.139", "H 0.444 -2.173 0.775", "H 0.702 -2.587 -0.703"], "saddle 2": ["F -1.128 0.805 -1.347", "Si -1.897 0.462 0.075", "F -3.410 0.310 -0.734", "Ge -2.048 -1.849 0.735", "H -2.345 1.661 0.815", "O 0.307 1.859 1.108", "O -0.292 0.539 1.007", "O 2.830 -0.008 -1.159", "O 1.737 2.224 -0.877", "O 1.594 -0.963 0.807", "H -2.279 -2.737 -0.512", "H -0.837 -2.441 1.491", "H -3.283 -2.053 1.645", "H 0.662 -0.264 0.898", "H 2.550 -0.402 -2.000", "H 2.372 0.951 -1.115", "H 0.898 1.986 0.202", "H 1.174 2.432 -1.637", "H 2.126 -0.648 -0.042", "H 1.269 -1.863 0.640"], "intermediate 3": ["F -1.378 -0.109 -1.822", "Si -0.123 1.189 -1.609", "F 1.053 2.448 -1.450", "Ge -1.460 2.018 0.203", "H -0.344 1.537 -3.036", "O 0.010 -2.519 -0.436", "O -1.419 -2.464 -0.634", "O 0.327 -1.663 2.069", "O 1.983 0.379 1.324", "O 1.046 0.031 -1.226", "H -2.843 2.535 -0.271", "H -0.827 3.181 1.010", "H -1.771 0.899 1.230", "H -1.522 -1.582 -1.075", "H 0.110 -2.260 0.528", "H 0.783 -2.291 2.649", "H 2.931 0.187 1.384", "H 0.978 -0.932 1.908", "H 1.760 0.298 0.364", "H 0.706 -0.881 -1.112"], "held point 3": ["F 0.097 1.334 0.939", "Si -1.182 1.814 0.057", "F -1.399 3.350 0.540", "Ge -0.642 1.783 -2.269", "H -2.350 1.066 0.553", "O 1.720 -1.574 1.687", "O 2.111 -0.297 2.296", "O 1.798 -1.228 -0.884", "O -0.853 -1.712 1.924", "O -0.997 -1.421 -0.854", "H -1.740 1.028 -3.033", "H 0.715 1.093 -2.469", "H -0.565 3.234 -2.777", "H 1.480 0.333 1.906", "H 1.816 -1.335 0.133", "H 1.988 -0.292 -1.050", "H -1.068 -2.582 2.291", "H 0.169 -1.682 1.879", "H -0.024 -1.350 -0.985", "H -1.075 -1.563 0.117"], "saddle 3": ["F 0.383 1.335 0.898", "Si -0.967 1.401 -0.080", "F -1.121 3.084 0.222", "Ge -0.603 1.727 -2.424", "H -2.256 1.114 0.587", "O 1.431 -1.922 1.792", "O 1.752 -0.644 2.414", "O 1.613 -1.474 -0.830", "O -0.987 -1.892 1.652", "O -0.824 -0.458 -0.335", "H -0.081 3.143 -2.762", "H -1.927 1.542 -3.204", "H 0.399 0.708 -3.014", "H 1.312 0.010 1.835", "H 1.665 -1.668 0.153", "H 2.291 -0.801 -0.997", "H -1.354 -1.419 2.413", "H 0.195 -1.937 1.790", "H 0.060 -0.776 -0.675", "H -0.982 -1.074 0.565"], "saddle 4": ["F -2.157 2.383 0.176", "Si -1.396 0.937 0.149", "F -2.587 0.063 0.926", "Ge 0.362 0.745 1.736", "H -1.491 0.328 -1.182", "O 0.415 -1.627 -0.621", "O 1.559 -2.317 -0.019", "O 1.525 0.161 -2.083", "O 0.217 2.198 -0.998", "O -1.653 -2.770 0.520", "H 1.747 0.595 1.082", "H 0.390 2.013 2.619", "H 0.118 -0.469 2.656", "H 1.861 -1.692 0.663", "H 1.092 -0.579 -1.509", "H 2.466 0.151 -1.853", "H -0.195 2.724 -1.702", "H 0.777 1.511 -1.468", "H -2.191 -2.026 0.832", "H -0.859 -2.330 0.076"]}, "run_times": ["search by a learned potential (OrbMol-v2) plus a model of solvation, 3 runs (12 to 20 atoms): 128 to 1,090 s each on 16 vCPUs (AMD EPYC).", "convergence of saddles, with the descents to their ends, by B3LYP-D4 in C-PCM water, in PySCF, 9 runs (20 atoms): 258 to 1,064 s each on 8 vCPUs (AMD EPYC, Intel Xeon).", "relaxation of the lowest candidates by B3LYP-D4 in C-PCM water, in PySCF, 5 runs (20 atoms): 275 to 382 s each on 8 vCPUs (AMD EPYC, Intel Xeon).", "vibrations by B3LYP-D4 in C-PCM water, in PySCF, 12 runs (20 atoms): 349 to 566 s each on 16 vCPUs (AMD EPYC, Intel Xeon).", "def2-TZVPD single points in PySCF, in four functionals in SMD water, and in ωB97M-V also in C-PCM and a vacuum, 19 runs (3 to 20 atoms): 18 to 831 s each on 4 vCPUs (AMD EPYC, Intel Xeon).", "search by a learned potential (OrbMol-v2) plus a model of solvation, 4 runs (3 to 9 atoms): 10 to 170 s each on 4 vCPUs (AMD EPYC).", "relaxation of the lowest candidates by B3LYP-D4 in C-PCM water, in PySCF, 6 runs (3 to 12 atoms): 17 to 139 s each on 4 vCPUs (AMD EPYC, Intel Xeon).", "vibrations by B3LYP-D4 in C-PCM water, in PySCF, 6 runs (3 to 12 atoms): 7 to 170 s each on 4 vCPUs (AMD EPYC).", "search by a learned potential (OrbMol-v2) plus a model of solvation, with no result as it stopped with an error: 42 s on 16 vCPUs (Intel Xeon).", "ωB97M-V/def2-QZVPPD single point in SMD water, in PySCF, 12 runs (20 atoms): 202 to 318 s each on 8 vCPUs (AMD EPYC, Intel Xeon).", "ωB97M-V/def2-QZVPPD single point in SMD water, in PySCF, 2 runs (8 to 12 atoms): 49 to 68 s each on 4 vCPUs (AMD EPYC, Intel Xeon)."]}